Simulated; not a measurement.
{"formula": "Li2Ba4Cd3P6", "space_group": "Cmcm", "property": "relaxed structure and formation energy", "method": {"name": "r²SCAN+rVV10", "program": "dft"}, "notes": ["A learned potential took the relaxation's first steps, and DFT finished it. No distortion of lower symmetry was looked for, except any that an order of spins or orbitals brings, so the crystal may be unstable against one.", "The hull is built from a list of measured and predicted phases of these elements, in the same method. Most of those were relaxed by a learned potential and then loosely by DFT, which in a few left the potential's cell as it was.", "A label such as Li1 counts that element's sites, in the structure's order.", "The formation energy is relative to bcc Li, bcc Ba, hcp Cd and black P (measured enthalpies usually start from red P or else from white P, which lies higher).", "Our list of phases has no other structure of this formula, so none was compared."], "caution": "Some of these results are doubtful; see the notes after them.", "values": {"formation_energy_eV_per_atom": -0.977, "energy_above_hull_meV_per_atom": 0, "cohesive_energy_eV_per_atom": 3.47, "band_gap_eV": 0.73, "gap_is_direct": false, "least_direct_gap_eV": 0.77, "density_g_per_cm3": 4.84, "volume_Å3_per_atom": 24.83, "magnetic_order": "none", "dimensions_of_bonding": 3, "is_polar": false, "nearest_neighbours_Å": {"P–P": 2.26, "Li–P": 2.51, "Cd–P": 2.62, "Ba–P": 3.21}, "neighbours": {"Li1": "3 P (2 at 2.51 and 1 at 2.63 Å) and 1 Cd at 2.79 Å [LiP₃, flat, with angles of 117 and 126°]", "Li2": "4 P (2 at 2.60 and 2 at 2.74 Å) and 5 Cd (1 at 2.90 and 4 at 3.06 Å) [LiP₄ tetrahedron, angles 108 to 116°]", "Ba1": "6 P at 3.21 to 3.34 Å [BaP₆ octahedron, angles 84 to 94°]", "Ba2": "7 P at 3.25 to 3.46 Å and 3 Li (1 at 3.40 and 2 at 3.48 Å) [1 more P at 4.02 Å]", "Cd1 and Cd2": "4 P at 2.62 to 2.95 Å and 2 Li at 2.79 to 3.06 Å [CdP₄ tetrahedron, uneven bonds, angles 104 to 117°]", "P1": "2 Li at 2.51 Å (126° apart), 2 Cd at 2.78 Å and 4 Ba (2 at 3.21 and 2 at 3.46 Å)", "P2": "3 Li (1 at 2.63 and 2 at 2.74 Å), 2 Cd at 2.63 Å and 4 Ba at 3.28 Å", "P3": "1 P at 2.26 Å, 1 Cd at 2.95 Å and 6 Ba (2 at 3.25, 2 at 3.26 and 2 at 3.34 Å)", "P4": "1 Li at 2.60 Å, 3 Cd (2 at 2.62 and 1 at 2.68 Å) and 3 Ba (2 at 3.23 and 1 at 3.28 Å)"}, "shortest_distances_of_other_pairs_Å": {"Ba–Cd": 3.48, "Ba–Ba": 3.82}, "lowest_mixture_of_other_formulas": [{"formula": "Ba2CdP2", "space_group": "Cmc2_1", "share_of_atoms": 0.333, "formation_energy_eV_per_atom": -1.088, "structure_is_by_analogy": true}, {"formula": "BaCd2P2", "space_group": "P-3m1", "share_of_atoms": 0.333, "formation_energy_eV_per_atom": -0.755, "structure_is_from": "the Materials Project"}, {"formula": "Li2BaP2", "space_group": "I4/mmm", "share_of_atoms": 0.333, "formation_energy_eV_per_atom": -1.006, "structure_is_from": "OQMD"}], "energy_above_that_mixture_meV_per_atom": -27}, "structure": {"cell": {"a": 4.475, "b": 19.804, "c": 16.812}, "sites": [["Li", "4c", 0, 0.0639, 0.25], ["Li", "4c", 0, 0.3514, 0.25], ["Ba", "8f", 0, 0.3282, 0.5683], ["Ba", "8f", 0, 0.4845, 0.1221], ["Cd", "4c", 0, 0.2047, 0.25], ["Cd", "8f", 0, 0.15, 0.6256], ["P", "4c", 0, 0.6214, 0.25], ["P", "4c", 0, 0.9309, 0.25], ["P", "8f", 0, 0.0563, 0.0107], ["P", "8f", 0, 0.2814, 0.1188]], "relaxed_in": "r²SCAN+rVV10", "before_relaxation": {"source": "a calculated one from the Materials Project", "space_group": "Cmcm", "cell": {"a": 4.517, "b": 20.069, "c": 16.967}, "sites": [["Li", "4c", 0, 0.063, 0.25], ["Li", "4c", 0, 0.3492, 0.25], ["Ba", "8f", 0, 0.3284, 0.5684], ["Ba", "8f", 0, 0.4838, 0.1223], ["Cd", "4c", 0, 0.2039, 0.25], ["Cd", "8f", 0, 0.1505, 0.6257], ["P", "4c", 0, 0.6203, 0.25], ["P", "4c", 0, 0.9303, 0.25], ["P", "8f", 0, 0.0558, 0.0112], ["P", "8f", 0, 0.2805, 0.1185]]}}, "notes_on_the_results": {"notes": ["Through its 3 P, Li1 shares edges with 4 Ba and 1 Cd, and corners with 4 Li (Li–P–Li 125 to 126°), 4 Ba and 4 Cd. Through its 4 P, Li2 shares edges with 2 Ba and 5 Cd, and corners with 4 Li (Li–P–Li 110 to 125°) and 10 Ba. Through its 6 P, Ba1 shares a face with 1 Ba, edges with 5 Ba and 5 Cd, and corners with 5 Li, 6 Ba (Ba–P–Ba 126 to 147°) and 3 Cd. Through its 7 P, Ba2 shares faces with 5 Ba, edges with 3 Li, 3 Ba and 2 Cd, and corners with 2 Li, 7 Ba and 6 Cd. Through its 4 P, Cd1 shares edges with 2 Li and 4 Ba, and corners with 2 Li, 6 Ba and 6 Cd (Cd–P–Cd 105 to 107°). Through its 4 P, Cd2 shares edges with 2 Li and 5 Ba, and corners with 1 Li, 6 Ba and 5 Cd (Cd–P–Cd 105 to 117°).", "The relaxed crystal is itself among the listed phases, one from the Materials Project, and the Materials Project or the COD lists a sample in its space group.", "No moments survive from a start with parallel spins.", "The band gap is indirect, from the zone-boundary point k = (0, 1, 0) to Γ. The least direct gap lies at the zone-boundary point k = (0, 1, 0). Here k is in the reciprocal axes of the conventional cell.", "At its size, the gap in r²SCAN+rVV10 is typically 20 to 40% too narrow, by our tests, and can be under half the real one."], "on_the_method": {"known_error": "On compounds with a large volume per atom in our tests, it missed measured formation enthalpies by 0.06 eV per atom and volumes by 1.7% on average. Its competing phases and elements may have used any of our builds. Put on one zero, their energies agreed within 0.13 meV per atom in nine of ten, but about one magnetic run in fifty ended in another state."}}, "run_times": {"relaxation_and_ground_state": ["The learned potential PET-MAD, first guess at the structure, which DFT may not use (30 atoms): 11 s on 4 vCPUs (Intel Xeon).", "r²SCAN+rVV10 single point, 3 runs (30 atoms): from 19 s to 22 s (both of those: 80 k-points) on 16 vCPUs (AMD EPYC), summing to 61 s.", "r²SCAN+rVV10 relaxation (30 atoms, 40 k-points, 5 steps): 34 s on 16 vCPUs (AMD EPYC).", "r²SCAN+rVV10 single point with band energies, 3 runs (30 atoms, 40 k-points): from 16 s (bands at 7 k-points) to 34 s (bands at 62 k-points) on 16 vCPUs (AMD EPYC), summing to 73 s.", "Together these used 46 vCPU-minutes."]}}